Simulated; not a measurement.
{"series": "surface segregation, as the dopant changes (its sublattice: Si sites; crystal: 4H-SiC; face: (11-20); cover: H)", "what_changes": "the dopant", "about": "These values are gathered from the members' own records, and the series may have further members that aren't given here. A pair of members is compared in the methods that have both. The methods disagree on it if two put it in opposite orders, each by more than any stated margin, and it's otherwise too close to tell if one is within that margin. Signs are counted likewise. A percentage is null where the mean size is within the margin. Agreement between methods doesn't show that they're right.", "quantities": [{"quantity": "the segregation energy from a deep layer to the lowest site in the outermost layer of the atoms that it replaces, with any cover left in place, in eV", "methods_and_checks": ["Plane-wave PAW DFT on slabs in VASP 6.6.1, with no zero-point terms. The structures were relaxed with r²SCAN+rVV10, and any other method is a single point on those. This sort of step missed our check against measurements. Against 6 measured segregation enthalpies on Si(001) and Ge(001), r²SCAN+rVV10 was off by 0.29 eV on average (53% of their mean size), and too low in 4. On the same structures the error was 0.30 eV (53%) in HSE06-D3(BJ), 0.26 eV (47%) in rev-vdW-DF2, 0.28 eV (51%) in RPBE. Of 9 differences over 0.3 eV between those cases, r²SCAN+rVV10 had the right sign in 8, and was off by 0.39 eV (72%) on average. The references are all one laboratory's, from growth that may not have reached equilibrium, and no compound was checked. These checks, and any counts of repeated searches, are from calculations in our DFT code, another code. On our DFT code's structures for 81 cases, VASP's barriers and energies differed from that code's by a mean 0.016 eV in r²SCAN+rVV10 (1.4% of their mean size), by 0.009 eV or less in HSE06-D3(BJ) and RPBE (under 1%), and by 0.031 eV in rev-vdW-DF2 (3%). In the 38 quickest of 64 cases that were repeated whole, r²SCAN+rVV10's values differed by a median 0.013 eV (1%). But three of those searches ended with another path or site, and had values up to fourfold, or 1.5 eV, apart. RPBE has no dispersion term, so can put a state that dispersion binds, as it does a large adsorbed molecule, far too high. The methods' agreement is therefore also counted without it. "], "members": [{"member": "As", "r²SCAN+rVV10": -0.93, "HSE06-D3(BJ)": -0.84, "rev-vdW-DF2": -0.81, "RPBE": -0.83}, {"member": "Ga", "r²SCAN+rVV10": 0.14, "HSE06-D3(BJ)": -0.05, "rev-vdW-DF2": 0.14, "RPBE": 0.13}, {"member": "Ge", "r²SCAN+rVV10": -0.21, "HSE06-D3(BJ)": -0.24, "rev-vdW-DF2": -0.26, "RPBE": -0.25}, {"member": "Sn", "r²SCAN+rVV10": -0.77, "HSE06-D3(BJ)": -0.7, "rev-vdW-DF2": -0.8, "RPBE": -0.81}], "agreement": {"margin": 0.03, "all methods but RPBE": {"on_each_member's_sign": {"agree": 3, "disagree": 1}, "on_each_pair's_order": {"agree": 5, "disagree": 0, "too_close_to_tell": 1}}, "all methods": {"on_each_member's_sign": {"agree": 3, "disagree": 1}, "on_each_pair's_order": {"agree": 5, "disagree": 0, "too_close_to_tell": 1}}, "HSE06-D3(BJ) against r²SCAN+rVV10": {"on_each_member's_sign": {"agree": 3, "disagree": 1}, "on_each_pair's_order": {"agree": 6, "disagree": 0}, "mean_difference": -0.015, "mean_absolute_difference_as_percent_of_the_mean_size": 18.5, "mean_absolute_difference_in_changes_between_members_as_percent_of_their_mean_size": 24.9}, "rev-vdW-DF2 against r²SCAN+rVV10": {"on_each_member's_sign": {"agree": 4, "disagree": 0}, "on_each_pair's_order": {"agree": 5, "disagree": 0, "too_close_to_tell": 1}, "mean_difference": 0.01, "mean_absolute_difference_as_percent_of_the_mean_size": 9.8, "mean_absolute_difference_in_changes_between_members_as_percent_of_their_mean_size": 14.3}, "RPBE against r²SCAN+rVV10": {"on_each_member's_sign": {"agree": 4, "disagree": 0}, "on_each_pair's_order": {"agree": 5, "disagree": 0, "too_close_to_tell": 1}, "mean_difference": 0.0025, "mean_absolute_difference_as_percent_of_the_mean_size": 9.3, "mean_absolute_difference_in_changes_between_members_as_percent_of_their_mean_size": 11.9}}}, {"quantity": "the segregation energy from a deep layer to the lowest site in the second outermost layer of the atoms that it replaces, with any cover left in place, in eV", "methods_and_checks": ["Plane-wave PAW DFT on slabs in VASP 6.6.1, with no zero-point terms. The structures were relaxed with r²SCAN+rVV10, and any other method is a single point on those. This sort of step missed our check against measurements. Against 6 measured segregation enthalpies on Si(001) and Ge(001), r²SCAN+rVV10 was off by 0.29 eV on average (53% of their mean size), and too low in 4. On the same structures the error was 0.30 eV (53%) in HSE06-D3(BJ), 0.26 eV (47%) in rev-vdW-DF2, 0.28 eV (51%) in RPBE. Of 9 differences over 0.3 eV between those cases, r²SCAN+rVV10 had the right sign in 8, and was off by 0.39 eV (72%) on average. The references are all one laboratory's, from growth that may not have reached equilibrium, and no compound was checked. These checks, and any counts of repeated searches, are from calculations in our DFT code, another code. On our DFT code's structures for 81 cases, VASP's barriers and energies differed from that code's by a mean 0.016 eV in r²SCAN+rVV10 (1.4% of their mean size), by 0.009 eV or less in HSE06-D3(BJ) and RPBE (under 1%), and by 0.031 eV in rev-vdW-DF2 (3%). In the 38 quickest of 64 cases that were repeated whole, r²SCAN+rVV10's values differed by a median 0.013 eV (1%). But three of those searches ended with another path or site, and had values up to fourfold, or 1.5 eV, apart. RPBE has no dispersion term, so can put a state that dispersion binds, as it does a large adsorbed molecule, far too high. The methods' agreement is therefore also counted without it. "], "members": [{"member": "As", "r²SCAN+rVV10": 0.1, "HSE06-D3(BJ)": 0.11, "rev-vdW-DF2": 0.08, "RPBE": 0.07}, {"member": "Ga", "r²SCAN+rVV10": 0.07, "HSE06-D3(BJ)": 0.05, "rev-vdW-DF2": 0.06, "RPBE": 0.06}, {"member": "Ge", "r²SCAN+rVV10": -0.02, "HSE06-D3(BJ)": -0.02, "rev-vdW-DF2": -0.03, "RPBE": -0.03}, {"member": "Sn", "r²SCAN+rVV10": -0.22, "HSE06-D3(BJ)": -0.19, "rev-vdW-DF2": -0.22, "RPBE": -0.22}], "agreement": {"margin": 0.03, "all methods but RPBE": {"on_each_member's_sign": {"agree": 3, "disagree": 0, "too_close_to_tell": 1}, "on_each_pair's_order": {"agree": 5, "disagree": 0, "too_close_to_tell": 1}}, "all methods": {"on_each_member's_sign": {"agree": 3, "disagree": 0, "too_close_to_tell": 1}, "on_each_pair's_order": {"agree": 5, "disagree": 0, "too_close_to_tell": 1}}, "HSE06-D3(BJ) against r²SCAN+rVV10": {"on_each_member's_sign": {"agree": 3, "disagree": 0, "too_close_to_tell": 1}, "on_each_pair's_order": {"agree": 5, "disagree": 0, "too_close_to_tell": 1}, "mean_difference": 0.005, "mean_absolute_difference_as_percent_of_the_mean_size": 14.6, "mean_absolute_difference_in_changes_between_members_as_percent_of_their_mean_size": 15.2}, "rev-vdW-DF2 against r²SCAN+rVV10": {"on_each_member's_sign": {"agree": 3, "disagree": 0, "too_close_to_tell": 1}, "on_each_pair's_order": {"agree": 5, "disagree": 0, "too_close_to_tell": 1}, "mean_difference": -0.01, "mean_absolute_difference_as_percent_of_the_mean_size": 9.8, "mean_absolute_difference_in_changes_between_members_as_percent_of_their_mean_size": 5.7}, "RPBE against r²SCAN+rVV10": {"on_each_member's_sign": {"agree": 3, "disagree": 0, "too_close_to_tell": 1}, "on_each_pair's_order": {"agree": 5, "disagree": 0, "too_close_to_tell": 1}, "mean_difference": -0.0125, "mean_absolute_difference_as_percent_of_the_mean_size": 12.2, "mean_absolute_difference_in_changes_between_members_as_percent_of_their_mean_size": 8.6}}}, {"quantity": "the segregation energy from a deep layer to a bare top site, whose covering atom goes to the gas as half a molecule, in eV", "methods_and_checks": ["Plane-wave PAW DFT on slabs in VASP 6.6.1, with no zero-point terms. The structures were relaxed with r²SCAN+rVV10, and any other method is a single point on those. This sort of step missed our check against measurements. Against 6 measured segregation enthalpies on Si(001) and Ge(001), r²SCAN+rVV10 was off by 0.29 eV on average (53% of their mean size), and too low in 4. On the same structures the error was 0.30 eV (53%) in HSE06-D3(BJ), 0.26 eV (47%) in rev-vdW-DF2, 0.28 eV (51%) in RPBE. Of 9 differences over 0.3 eV between those cases, r²SCAN+rVV10 had the right sign in 8, and was off by 0.39 eV (72%) on average. The references are all one laboratory's, from growth that may not have reached equilibrium, and no compound was checked. These checks, and any counts of repeated searches, are from calculations in our DFT code, another code. On our DFT code's structures for 81 cases, VASP's barriers and energies differed from that code's by a mean 0.016 eV in r²SCAN+rVV10 (1.4% of their mean size), by 0.009 eV or less in HSE06-D3(BJ) and RPBE (under 1%), and by 0.031 eV in rev-vdW-DF2 (3%). In the 38 quickest of 64 cases that were repeated whole, r²SCAN+rVV10's values differed by a median 0.013 eV (1%). But three of those searches ended with another path or site, and had values up to fourfold, or 1.5 eV, apart. RPBE has no dispersion term, so can put a state that dispersion binds, as it does a large adsorbed molecule, far too high. The methods' agreement is therefore also counted without it. "], "members": [{"member": "As", "r²SCAN+rVV10": -2.56, "HSE06-D3(BJ)": -2.55, "rev-vdW-DF2": -2.48, "RPBE": -2.56}, {"member": "Ga", "r²SCAN+rVV10": -0.88, "HSE06-D3(BJ)": -1.32, "rev-vdW-DF2": -0.87, "RPBE": -1.0}], "agreement": {"margin": 0.03, "all methods but RPBE": {"on_each_member's_sign": {"agree": 2, "disagree": 0}, "on_each_pair's_order": {"agree": 1, "disagree": 0}}, "all methods": {"on_each_member's_sign": {"agree": 2, "disagree": 0}, "on_each_pair's_order": {"agree": 1, "disagree": 0}}, "HSE06-D3(BJ) against r²SCAN+rVV10": {"on_each_member's_sign": {"agree": 2, "disagree": 0}, "on_each_pair's_order": {"agree": 1, "disagree": 0}, "mean_difference": -0.215, "mean_absolute_difference_as_percent_of_the_mean_size": 13.1, "mean_absolute_difference_in_changes_between_members_as_percent_of_their_mean_size": 26.8}, "rev-vdW-DF2 against r²SCAN+rVV10": {"on_each_member's_sign": {"agree": 2, "disagree": 0}, "on_each_pair's_order": {"agree": 1, "disagree": 0}, "mean_difference": 0.045, "mean_absolute_difference_as_percent_of_the_mean_size": 2.6, "mean_absolute_difference_in_changes_between_members_as_percent_of_their_mean_size": 4.2}, "RPBE against r²SCAN+rVV10": {"on_each_member's_sign": {"agree": 2, "disagree": 0}, "on_each_pair's_order": {"agree": 1, "disagree": 0}, "mean_difference": -0.06, "mean_absolute_difference_as_percent_of_the_mean_size": 3.5, "mean_absolute_difference_in_changes_between_members_as_percent_of_their_mean_size": 7.1}}}]}